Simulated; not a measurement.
{"formula": "YPd2Zn3", "space_group": "P6/mmm", "property": "orbital make-up of the electronic states", "method": {"name": "r²SCAN, with Löwdin's projections of the states", "program": "our DFT code", "known_error": "In our tests on 61 crystals, our DFT code and VASP agreed within 0.05 eV on a centre and 1 point on a share nine times in ten, but another choice of orbitals often changes a share by 10 to 60% of itself, and typically moves a centre by 0.1 eV, or by 0.3 for an early metal's d and 0.7 for a metal's p."}, "notes": ["Our DFT code projects the states on free atoms' orbitals, made orthogonal by Löwdin's method, and our own script averages over energy, so counts and shares are approximate.", "A shell's centre is the mean energy of the middle 80% of its filled states, over all its element's atoms, and its marks are the means around their 10% and 90% points. Its count includes its share of the bonds, so a formally empty shell has one too.", "In our tests against measurement (in arXiv:1505.05245 and arXiv:2007.11150), r²SCAN put the d states of Zn and Cd 1.6 to 3.2 eV too high.", "Energies are from the Fermi level, and states are counted down to −12 eV, or −17 for Y 4d and Zn 3d. A shell may have gaps between its marks, so its centre is a mean and needn't be a level. Weight in a distant band can pull a mark far out, and the centre too.", "Densities of states are of both spins, and are converged to about 5%, except beside narrow peaks and in dips. Those at the Fermi level are averaged over about 0.1 eV, so beside a steep edge they take in its tail.", "The d shell of Y is wide enough to take in part of the neighbours' states, so its weight in the filled states and at the Fermi level can be too high."], "caution": "Some of these results are doubtful; see the notes after them.", "structure": {"cell": {"a": 5.218, "c": 4.302}, "sites": [["Y", "1a", 0, 0, 0], ["Pd", "2c", "1/3", "2/3", 0], ["Zn", "3g", 0.5, 0, 0.5]], "relaxed_in": "r²SCAN", "starting_structure": "a calculated one from the Open Quantum Materials Database"}, "values": {"filled_shells": {"Y 4d": {"electrons_per_atom": 2.2, "centre_eV": -2.36, "lower_mark_eV": -6.1, "upper_mark_eV": -0.2}, "Pd 4d": {"electrons_per_atom": 9.5, "centre_eV": -3.33, "lower_mark_eV": -4.9, "upper_mark_eV": -2.0}, "Zn 3d": {"electrons_per_atom": 10.0, "centre_eV": -7.46, "lower_mark_eV": -8.0, "upper_mark_eV": -7.0}}, "states_at_the_fermi_level_per_eV_per_atom": 0.5, "mean_states_per_eV_per_atom_in_ranges_from_the_fermi_level": {"−1.5 to 0 eV": 0.37, "−0.3 to 0 eV": 0.5, "0 to 0.3 eV": 0.51, "0 to 1.5 eV": 0.4}, "shares_at_the_fermi_level_percent": {"Y 4d": 40, "Pd 4d": 11, "Zn 3d": 1, "the rest": 48}, "states_at_the_fermi_level_per_eV_per_atom_of_its_element": {"Y 4d": 1.19, "Pd 4d": 0.16, "Zn 3d": 0.012}}, "ground_state": {"method": "r²SCAN", "program": "our DFT code", "energy_above_hull_meV_per_atom": 0, "magnetic_order": "none"}, "notes_on_the_results": {"notes": ["Within 1.5 eV of the Fermi level the density of states, per eV and atom and averaged over about 0.1 eV, is highest (0.57) at +0.30 eV. Within 1.5 eV of the Fermi level it is lowest (0.25) at −1.30 eV.", "The rest of the states lies in shells that aren't named, such as most elements' outer s, or in no orbital, as between the atoms. At the Fermi level it is so large that the named shells are a poor description. Most metals' empty p shells aren't projected on, so their neighbours' counts and shares take in part of that weight."]}, "run_times": {"this_property": ["Our DFT code, r²SCAN single point with density of states (6 atoms, 8×8×8 k-mesh, 15×15×15 k-mesh for the density of states): 29 s on 4 vCPUs (AMD EPYC)."]}}